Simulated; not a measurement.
{"formula": "SrMgAgGa2", "space_group": "Imm2", "property": "electric field gradients and quadrupole couplings", "method": {"name": "r²SCAN", "program": "dft", "known_error": "In our tests on 74 crystals, 83 quadrupole couplings of various elements lay typically 10% from the measured ones, and within 25% four times in five, though small ones can be far off."}, "notes": ["The gradients are for atoms at rest. Vzz is the tensor's principal value of largest size. A coupling is the size of eQVzz/h, for the isotope's tabulated quadrupole moment Q (Stone, IAEA, INDC(NDS)-0833, 2021). A site's number counts its element's sites in the structure's order."], "caution": "Some of these results are doubtful; see the notes after them.", "values": {"sites": {"Sr": {"Vzz_1e21_V_per_m2": 3.51, "asymmetry": 0.12, "isotope": "87Sr", "quadrupole_coupling_size_MHz": 25.9, "highest_NQR_line_MHz": 4.31}, "Mg": {"Vzz_1e21_V_per_m2": 0.53, "asymmetry": 0.49, "isotope": "25Mg", "quadrupole_coupling_size_MHz": 2.54, "highest_NQR_line_MHz": 0.73}, "Ag": {"Vzz_1e21_V_per_m2": 7.03, "asymmetry": 0.42}, "Ga1": {"Vzz_1e21_V_per_m2": 1.48, "asymmetry": 0.68, "Vzz_axis": "along c (towards a neighbouring Ag)", "isotope": "69Ga", "quadrupole_coupling_size_MHz": 6.11, "highest_NQR_line_MHz": 3.28}, "Ga2": {"Vzz_1e21_V_per_m2": 2.19, "asymmetry": 0.97, "Vzz_axis": "along b", "isotope": "69Ga", "quadrupole_coupling_size_MHz": 9.05, "highest_NQR_line_MHz": 5.18}}}, "structure": {"cell": {"a": 4.323, "b": 4.463, "c": 11.646}, "sites": [["Sr", "2a", 0, 0, 0], ["Mg", "2b", 0, 0.5, 0.2545], ["Ag", "2a", 0, 0, 0.6133], ["Ga", "2a", 0, 0, 0.3873], ["Ga", "2b", 0, 0.5, 0.7551]], "relaxed_in": "r²SCAN", "starting_structure": "a calculated one from the Alexandria database"}, "ground_state": {"method": "r²SCAN", "program": "dft", "energy_above_hull_meV_per_atom": 69, "magnetic_order": "none"}, "notes_on_the_results": {"notes": ["At Ga1, a coarser mesh of k-points changes the gradient by 6%.", "By Löwdin's projections, Ga1's p orbital along the axis of Vzz holds 0.87 electrons, and the two across it 0.90 each on average; Ga2's p orbital along the axis of Vzz holds 0.92 electrons, and the two across it 0.84 each on average. These counts move charge from anions to cations, so they compare only between sites with like neighbours, and to about 0.03 electron. In our tests an imbalance of under 0.2 electron followed the gradient poorly.", "At Sr, Mg and Ag, a coarser mesh of k-points may change the gradient by up to a quarter, or by 0.04 × 10²¹ V/m² where it is small.", "Where the asymmetry is near 1, Vzz's sign and axis say little."]}, "run_times": {"this_property": ["r²SCAN single point with electric field gradients (5 atoms, 3,840 k-points): 23 s on 16 vCPUs (AMD EPYC).", "r²SCAN single point with electric field gradients (5 atoms, 1,600 k-points): 39 s on 4 vCPUs (AMD EPYC).", "r²SCAN single point (5 atoms, 864 k-points): 36 s on 4 vCPUs (AMD EPYC).", "Together these used 11 vCPU-minutes."]}}